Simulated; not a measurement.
{"series": "The ions of MCp2H2, in the gas", "what_changes": "the central atom, M", "about": "These values are gathered from the members' own records, and the series may have further members that aren't given here. A pair of members is compared in the methods that have both. The methods disagree on it if two put it in opposite orders, each by more than any stated margin, and it's otherwise too close to tell if one is within that margin. Signs are counted likewise. A percentage is null where the mean size is within the margin. Agreement between methods doesn't show that they're right.", "quantities": [{"quantity": "the vertical ionisation energy, in eV", "methods_and_checks": ["Single points in PySCF, in a triple-zeta basis with diffuse functions (quadruple zeta for CCSD(T)), on ωB97X-D3(BJ) structures, with a shared spin–orbit shift and, unless the value is vertical, zero-point energy. A member may never have been made. The check that follows covers only the members that are marked as within it. On 24 measured vertical ionisation energies of transition metals' compounds (d⁰ and d¹⁰ halides and oxides, metallocenes and two carbonyls), ωB97M-V is off by a mean of 0.22 eV (2.3%), which passes the limit of 5% that was set beforehand, as do its trends."], "members": [{"member": "HfCp2H2", "note": "In B2GP-PLYP-D3(BJ), HfCp2H2⁺ at the neutral's structure slid away from the electronic state that it started in.", "ωB97M-V": 8.96, "PBE0-D3(BJ)": 8.65, "r²SCAN-D4": 8.52, "B2GP-PLYP-D3(BJ)": 9.02}, {"member": "MoCp2H2", "ωB97M-V": 6.32, "PBE0-D3(BJ)": 6.27, "r²SCAN-D4": 6.29, "B2GP-PLYP-D3(BJ)": 6.38}, {"member": "WCp2H2", "ωB97M-V": 6.17, "PBE0-D3(BJ)": 6.19, "r²SCAN-D4": 6.22, "B2GP-PLYP-D3(BJ)": 6.29}], "agreement": {"margin": 0.05, "all methods": {"on_each_member's_sign": {"agree": 3, "disagree": 0}, "on_each_pair's_order": {"agree": 3, "disagree": 0}}, "PBE0-D3(BJ) against ωB97M-V": {"on_each_member's_sign": {"agree": 3, "disagree": 0}, "on_each_pair's_order": {"agree": 3, "disagree": 0}, "mean_difference": -0.113, "mean_absolute_difference_as_percent_of_the_mean_size": 1.8, "mean_absolute_difference_in_changes_between_members_as_percent_of_their_mean_size": 11.8}, "r²SCAN-D4 against ωB97M-V": {"on_each_member's_sign": {"agree": 3, "disagree": 0}, "on_each_pair's_order": {"agree": 3, "disagree": 0}, "mean_difference": -0.14, "mean_absolute_difference_as_percent_of_the_mean_size": 2.4, "mean_absolute_difference_in_changes_between_members_as_percent_of_their_mean_size": 17.6}, "B2GP-PLYP-D3(BJ) against ωB97M-V": {"on_each_member's_sign": {"agree": 3, "disagree": 0}, "on_each_pair's_order": {"agree": 3, "disagree": 0}, "mean_difference": 0.08, "mean_absolute_difference_as_percent_of_the_mean_size": 1.1, "mean_absolute_difference_in_changes_between_members_as_percent_of_their_mean_size": 2.2}}}, {"quantity": "the adiabatic ionisation energy, in eV", "methods_and_checks": ["Single points in PySCF, in a triple-zeta basis with diffuse functions (quadruple zeta for CCSD(T)), on ωB97X-D3(BJ) structures, with a shared spin–orbit shift and, unless the value is vertical, zero-point energy. A member may never have been made. Each ion has the lowest form that any start reached. Other isomers weren't searched for, and may lie lower. The check that follows covers only the members that are marked as within it. On 23 measured adiabatic ionisation energies of transition metals' compounds (small oxides, carbonyls, Cp compounds and three monofluorides), ωB97M-V is off by a mean of 0.22 eV (2.9%), which passes the limit of 5% that was set beforehand, as do its trends."], "members": [{"member": "HfCp2H2", "note": "HfCp2H2⁺ has 1 new H–H contact at a bonding distance (0.82 Å). So this value isn't comparable with an intact ion's.", "ωB97M-V": 6.88, "PBE0-D3(BJ)": 6.72, "r²SCAN-D4": 6.79, "B2GP-PLYP-D3(BJ)": 6.84}, {"member": "MoCp2H2", "ωB97M-V": 6.15, "PBE0-D3(BJ)": 6.1, "r²SCAN-D4": 6.11, "B2GP-PLYP-D3(BJ)": 6.22}, {"member": "WCp2H2", "ωB97M-V": 6.03, "PBE0-D3(BJ)": 6.05, "r²SCAN-D4": 6.07, "B2GP-PLYP-D3(BJ)": 6.15}], "agreement": {"margin": 0.05, "all methods": {"on_each_member's_sign": {"agree": 3, "disagree": 0}, "on_each_pair's_order": {"agree": 2, "disagree": 0, "too_close_to_tell": 1}}, "PBE0-D3(BJ) against ωB97M-V": {"on_each_member's_sign": {"agree": 3, "disagree": 0}, "on_each_pair's_order": {"agree": 2, "disagree": 0, "too_close_to_tell": 1}, "mean_difference": -0.0633, "mean_absolute_difference_as_percent_of_the_mean_size": 1.2, "mean_absolute_difference_in_changes_between_members_as_percent_of_their_mean_size": 21.2}, "r²SCAN-D4 against ωB97M-V": {"on_each_member's_sign": {"agree": 3, "disagree": 0}, "on_each_pair's_order": {"agree": 2, "disagree": 0, "too_close_to_tell": 1}, "mean_difference": -0.03, "mean_absolute_difference_as_percent_of_the_mean_size": 0.9, "mean_absolute_difference_in_changes_between_members_as_percent_of_their_mean_size": 15.3}, "B2GP-PLYP-D3(BJ) against ωB97M-V": {"on_each_member's_sign": {"agree": 3, "disagree": 0}, "on_each_pair's_order": {"agree": 3, "disagree": 0}, "mean_difference": 0.05, "mean_absolute_difference_as_percent_of_the_mean_size": 1.2, "mean_absolute_difference_in_changes_between_members_as_percent_of_their_mean_size": 18.8}}}, {"quantity": "the adiabatic electron affinity, in eV", "methods_and_checks": ["Single points in PySCF, in a triple-zeta basis with diffuse functions (quadruple zeta for CCSD(T)), on ωB97X-D3(BJ) structures, with a shared spin–orbit shift and, unless the value is vertical, zero-point energy. A member may never have been made. Each ion has the lowest form that any start reached. Other isomers weren't searched for, and may lie lower. The check that follows covers only the members that are marked as within it. On 36 measured adiabatic electron affinities of transition metals' compounds (mostly oxides and carbonyls, with only two halides), ωB97M-V is off by a mean of 0.20 eV (9.8%), which passes the limit of 12% that was set beforehand, as do its trends."], "members": [{"member": "HfCp2H2", "ωB97M-V": 0.2, "PBE0-D3(BJ)": 0.29, "r²SCAN-D4": 0.36, "B2GP-PLYP-D3(BJ)": 0.2}, {"member": "MoCp2H2", "note": "In ωB97M-V the anion lies above the neutral and a free electron, so it's at best metastable.", "ωB97M-V": -0.51, "PBE0-D3(BJ)": -0.57, "r²SCAN-D4": -0.41, "B2GP-PLYP-D3(BJ)": -0.7}, {"member": "WCp2H2", "note": "In ωB97M-V the anion lies above the neutral and a free electron, so it's at best metastable.", "ωB97M-V": -0.77, "PBE0-D3(BJ)": -0.77, "r²SCAN-D4": -0.63, "B2GP-PLYP-D3(BJ)": -0.82}], "agreement": {"margin": 0.05, "all methods": {"on_each_member's_sign": {"agree": 3, "disagree": 0}, "on_each_pair's_order": {"agree": 3, "disagree": 0}}, "PBE0-D3(BJ) against ωB97M-V": {"on_each_member's_sign": {"agree": 3, "disagree": 0}, "on_each_pair's_order": {"agree": 3, "disagree": 0}, "mean_difference": 0.01, "mean_absolute_difference_as_percent_of_the_mean_size": 10.1, "mean_absolute_difference_in_changes_between_members_as_percent_of_their_mean_size": 15.5}, "r²SCAN-D4 against ωB97M-V": {"on_each_member's_sign": {"agree": 3, "disagree": 0}, "on_each_pair's_order": {"agree": 3, "disagree": 0}, "mean_difference": 0.133, "mean_absolute_difference_as_percent_of_the_mean_size": 27.0, "mean_absolute_difference_in_changes_between_members_as_percent_of_their_mean_size": 6.2}, "B2GP-PLYP-D3(BJ) against ωB97M-V": {"on_each_member's_sign": {"agree": 3, "disagree": 0}, "on_each_pair's_order": {"agree": 3, "disagree": 0}, "mean_difference": -0.08, "mean_absolute_difference_as_percent_of_the_mean_size": 16.2, "mean_absolute_difference_in_changes_between_members_as_percent_of_their_mean_size": 19.6}}}, {"quantity": "the peak of the total cross section for ionisation by electrons, in Å²", "methods_and_checks": ["The binary-encounter-Bethe (BEB) model, on PySCF's Hartree–Fock orbitals with its threshold moved to DFT's ionisation energy, or on G₀W₀'s levels from ωB97X-D3(BJ). Both have core potentials beyond Ne. On 1 measured peak cross section of a transition metal's compound, BEB on Hartree–Fock's levels is off by 0.30 Å² (2.0%), but that is too few to judge."], "members": [{"member": "HfCp2H2", "BEB on Hartree–Fock's levels": 26.3, "BEB on G₀W₀'s levels": 29.8}, {"member": "MoCp2H2", "BEB on Hartree–Fock's levels": 28.5, "BEB on G₀W₀'s levels": 32.6}, {"member": "WCp2H2", "BEB on Hartree–Fock's levels": 28.6, "BEB on G₀W₀'s levels": 32.8}], "agreement": {"BEB on G₀W₀'s levels against BEB on Hartree–Fock's levels": {"on_each_member's_sign": {"agree": 3, "disagree": 0}, "on_each_pair's_order": {"agree": 3, "disagree": 0}, "mean_difference": 3.93, "mean_absolute_difference_as_percent_of_the_mean_size": 14.1, "mean_absolute_difference_in_changes_between_members_as_percent_of_their_mean_size": 30.4}}}, {"quantity": "the mean static electronic polarisability, in Å³", "methods_and_checks": ["ωB97M-V without its VV10 term, in PySCF, with all electrons in x2c-TZVPPall and diffuse functions. The polarisability is the electronic part alone, from the dipole in small static fields. The check that follows covers only the members that are marked as within it. On 16 measured polarisabilities (of hydrides, halides, three metallocenes and OsO4), ωB97M-V is off by a mean of 0.31 Å³ (3.6%), which passes the limit of 6% that was set beforehand, as do its trends."], "members": [{"member": "HfCp2H2", "ωB97M-V": 21.1}, {"member": "MoCp2H2", "ωB97M-V": 20.5}, {"member": "WCp2H2", "ωB97M-V": 20.7}]}]}